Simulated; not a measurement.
{"material": "amorphous Si₇₄H₂₆ at 2.272 g/cm³", "nominal_atomic_percent": {"H": 26.0, "Si": 74.0}, "how_its_cells_were_made": "Learned potentials (NEPs) cooled 6 melts of about 123 atoms (starting temperature 1900 to 2000 K) at 4.1 to 280 K/ps, at the stated density. Of several coolings of each, the amorphous one of lowest energy was annealed by the learned potential PET-MAD. The amorphous ones were 6 from NEP89. VASP, in r²SCAN+rVV10 without spin, then relaxed each glass's atoms at 0 K. Springs hindered gas molecules from forming while it was hot. The density is an input. So fast a quench leaves far more dangling bonds than a real film has, and the composition may really crystallise or unmix.", "cell": "Number 1 of 6. One cell's values scatter about the glass's.", "atoms_in_the_cell": {"H": 32, "Si": 91}, "structure": {"method": "A learned potential's quench, last relaxed in r²SCAN+rVV10 by our DFT code.", "cubic_cell_side_angstrom": 12.367, "positions_angstrom": {"H": [[5.52, 10.12, 8.55], [6.53, 10.91, 11.29], [6.22, 5.15, 6.18], [5.49, 1.31, 4.13], [8.57, 7.76, 1.26], [3.53, 5.74, 10.24], [4.91, 3.55, 5.04], [6.93, 6.11, 1.43], [6.88, 6.61, 8.37], [7.11, 7.57, 3.44], [7.41, 5.16, 3.55], [4.5, 5.91, 4.42], [8.34, 10.41, 9.8], [5.36, 7.08, 10.2], [8.52, 8.25, 8.43], [10.09, 7.49, 4.21], [5.24, 5.12, 2.86], [4.88, 9.43, 10.34], [7.93, 11.49, 8.01], [4.2, 5.83, 12.23], [11.49, 9.19, 5.91], [5.38, 7.75, 7.36], [4.76, 8.31, 4.05], [5.7, 5.01, 9.43], [8.03, 8.86, 11.63], [5.71, 9.16, 6.18], [3.51, 6.45, 1.84], [8.16, 5.57, 5.25], [6.67, 7.57, 12.1], [3.42, 8.93, 2.18], [6.96, 8.69, 9.64], [5.25, 7.32, 1.59]], "Si": [[0.66, 7.36, 6.97], [11.58, 0.03, 12.33], [7.75, 2.71, 4.44], [2.9, 1.87, 9.76], [3.6, 3.33, 8.12], [9.81, 0.26, 9.04], [4.17, 6.92, 7.44], [4.49, 11.2, 8.48], [11.35, 3.61, 10.93], [0.57, 10.15, 2.29], [9.81, 4.97, 9.83], [8.06, 5.84, 11.06], [10.72, 10.54, 5.18], [6.58, 4.05, 11.32], [6.76, 7.23, 9.71], [9.86, 1.82, 7.3], [4.5, 4.37, 12.31], [1.06, 6.64, 11.93], [10.93, 8.54, 10.54], [8.63, 0.88, 5.53], [9.26, 6.65, 0.54], [3.24, 11.2, 12.13], [2.46, 4.0, 6.18], [9.85, 8.91, 3.75], [3.65, 12.36, 1.71], [0.63, 11.18, 8.6], [2.4, 8.15, 8.27], [5.69, 8.31, 0.57], [0.87, 1.04, 9.02], [0.83, 4.69, 2.38], [6.17, 3.71, 5.83], [7.41, 11.62, 6.6], [9.81, 10.92, 0.4], [9.37, 1.78, 0.24], [5.69, 2.46, 7.72], [12.19, 1.6, 1.49], [2.6, 3.15, 11.64], [10.88, 9.33, 1.71], [8.88, 3.86, 8.04], [10.15, 5.07, 2.17], [11.28, 1.69, 3.59], [11.02, 5.14, 5.49], [4.4, 0.69, 4.98], [4.72, 3.87, 2.23], [10.84, 10.84, 7.68], [4.53, 9.4, 3.07], [10.97, 6.78, 9.04], [11.53, 3.72, 0.87], [1.03, 4.68, 10.7], [7.23, 2.85, 9.41], [8.97, 5.72, 6.49], [7.73, 5.06, 2.1], [9.79, 12.29, 3.79], [1.0, 10.94, 0.1], [7.14, 9.42, 5.85], [3.43, 6.05, 5.43], [1.92, 7.76, 5.03], [12.19, 1.83, 7.09], [9.0, 9.75, 10.95], [2.17, 1.78, 1.18], [0.55, 5.59, 8.55], [2.59, 3.26, 2.87], [2.58, 2.13, 4.84], [4.21, 0.07, 10.41], [2.55, 10.36, 7.62], [0.89, 7.93, 2.98], [6.42, 10.06, 1.91], [2.05, 6.51, 1.62], [6.41, 2.23, 2.51], [2.27, 10.07, 5.35], [6.31, 0.02, 11.46], [3.56, 11.3, 3.83], [10.99, 8.49, 7.29], [7.56, 8.99, 3.62], [5.41, 0.31, 6.99], [0.23, 4.09, 6.84], [11.73, 6.18, 3.51], [2.12, 8.18, 10.56], [8.75, 8.0, 6.98], [6.15, 0.06, 1.46], [9.94, 3.57, 4.05], [11.43, 1.31, 10.4], [11.35, 7.57, 0.22], [0.57, 1.02, 5.06], [0.46, 11.14, 4.43], [4.29, 5.29, 9.04], [4.03, 9.11, 11.52], [0.48, 9.81, 10.51], [8.66, 0.07, 1.71], [8.22, 1.07, 10.58], [7.64, 3.14, 0.79]]}}, "density": {"method": "It's an input.", "g_per_cm3": 2.27}, "pressure": {"method": "The static pressure at that density, in r²SCAN+rVV10 by our DFT code.", "known_error": "It was within 1.5 GPa of VASP's in 19 films. It depends on the quench, and isn't a prediction of a deposited film's stress.", "gpa": 4.9}, "thermal_conductivity": {"method": "Calculated by the harmonic theory of Allen and Feldman, in r²SCAN+rVV10 without spin, by our plane-wave PAW DFT code. That relaxed the cell's atoms again at its volume, to 0.003 eV/Å, and found its force constants by perturbation theory, at 500 eV and the k-point (¼, ¼, ¼). They were interpolated to 4×4×4 wavevectors. The long-ranged forces of the Born charges are left out in this cell, where the filled and empty levels at that k-point, which may be a defect's, lie within 0.5 eV, and the levels there are smeared by 0.05 eV. A mode's diffusivity sums its couplings to the others by the heat flux, and we gave that sum's delta function a Gaussian's standard deviation of 1.2 meV, which is four spacings of the lower half of the modes. The modes have Bose–Einstein statistics, and the structure is frozen at every temperature. Anharmonicity, the long free paths of sound waves, any electrons' heat and a film's interfaces are left out.", "known_error": "It failed its check, and can read far too low. For 17 films of silicon nitride, silicon and carbon at room temperature, it gave a median 0.7 of the measured value, and 0.4 to 1.0 for eight in ten. It told them apart no better than one constant does. Hydrogenated silicon came out at a third of the measured value, and a bulk diamond-like carbon at under a tenth. Three carbon films read 0.8 to 1.5 at room temperature, and 0.4 to 0.9 at 100 K.", "cautions": ["Some of these results are doubtful; see the notes after them."], "at_300_k_w_per_m_k": 0.635, "along_x_y_and_z_at_300_k_w_per_m_k": [0.583, 0.609, 0.712], "by_temperature_w_per_m_k": {"100 K": 0.384, "150 K": 0.496, "200 K": 0.564, "250 K": 0.607, "300 K": 0.635, "400 K": 0.666, "500 K": 0.683, "600 K": 0.692}, "notes_on_the_results": {"cautions": ["In this cell, halving or doubling the Gaussian changes the value at 100 K by 11%."]}}, "run_times": ["r²SCAN+rVV10 relaxation, perturbation theory and Allen–Feldman sums in our DFT code (123 atoms): 1,587 s on 16 vCPUs (AMD EPYC)."]}